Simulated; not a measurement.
{"formula": "AuSbO4", "space_group": "Cmmm", "property": "spin–orbit splittings at the band edges", "method": {"name": "r²SCAN with spin–orbit coupling", "program": "dft", "known_error": "In our tests on 11 semiconductors with no atom heavier than tellurium, r²SCAN's split-off energies were typically 5% under the measured ones (in Carrier and Wei, arXiv:cond-mat/0403409), while its gaps are usually too narrow, and its spin splittings have had only one test against measurement (Sakano et al., arXiv:1205.3005)."}, "notes": ["The bands, and so the gap, were made self-consistent with spin–orbit coupling, with no atom moved.", "The crystal has an inversion, which with time reversal keeps every level twofold, so no band's spins are split.", "Coordinates of k are in the reciprocal axes of the conventional cell.", "The remaining notes are on the crystal's structure and ground state.", "In our tests on compounds of Rh, Ir, Pd, Pt or Au with oxygen or a halogen, the gap in r²SCAN+rVV10 was typically 30 to 50% narrower than HSE06's, which may itself be too wide."], "structure": {"cell": {"a": 6.634, "b": 8.205, "c": 3.031}, "sites": [["Au", "2a", 0, 0, 0], ["Sb", "2c", 0.5, 0, 0.5], ["O", "4h", 0.1934, 0, 0.5], ["O", "4i", 0, 0.3442, 0]], "relaxed_in": "r²SCAN+rVV10", "starting_structure": "a calculated one from the Alexandria database"}, "values": {"r²SCAN_gap_without_the_coupling_eV": 1.32, "r²SCAN_gap_with_the_coupling_eV": 1.35, "valence_top_at": "near k = (0.44, 0.5, 0.5)", "conduction_bottom_at": "zone-boundary point k = (0, 1, 0.5)", "valence_spin_splitting_meV": 0, "valence_spin_splitting_coefficient_α_eV_Å": 0, "conduction_spin_splitting_meV": 0, "conduction_spin_splitting_coefficient_α_eV_Å": 0}, "ground_state": {"method": "r²SCAN+rVV10", "program": "dft", "energy_above_hull_meV_per_atom": 65, "magnetic_order": "none"}, "notes_on_the_results": {"notes": ["Without the coupling, neither edge is a threefold level that lies clear of the other bands, so no split-off energy is given."]}, "run_times": {"this_property": ["r²SCAN single point, 2 runs (6 atoms): 4 s (120 k-points) and 11 s (432 k-points) on 4 vCPUs (AMD EPYC).", "r²SCAN single point with band energies, 2 runs (6 atoms, 120 k-points): 5 s (bands at 15 k-points) and 12 s (bands at 119 k-points) on 4 vCPUs (AMD EPYC).", "r²SCAN+SOC single point with band energies (6 atoms, 120 k-points, with a search for the band edges over many further k-points): 7 s on 16 vCPUs (AMD EPYC).", "Together these used 4.0 vCPU-minutes."]}}